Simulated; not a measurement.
{"formula": "C9H9N3O5", "space_group": "P-1", "property": "spin–orbit splittings at the band edges", "method": {"name": "r²SCAN with spin–orbit coupling", "program": "dft", "known_error": "In our tests on 11 semiconductors with no atom heavier than tellurium, r²SCAN's split-off energies were typically 5% under the measured ones (in Carrier and Wei, arXiv:cond-mat/0403409), while its gaps are usually too narrow, and its spin splittings have had only one test against measurement (Sakano et al., arXiv:1205.3005)."}, "notes": ["The bands, and so the gap, were made self-consistent with spin–orbit coupling, with no atom moved.", "The crystal has an inversion, which with time reversal keeps every level twofold, so no band's spins are split.", "Coordinates of k are in the reciprocal axes of the conventional cell.", "The remaining notes are on the crystal's structure and ground state.", "In a crystal of molecules, the gap in r²SCAN+rVV10 was typically 35 to 45% narrower than by G₀W₀ in our tests."], "structure": {"cell": {"a": 4.745, "b": 9.993, "c": 10.656, "alpha": 103.88, "beta": 97.66, "gamma": 93.01}, "sites": [["C", "2i", 0.0081, 0.4353, 0.3138], ["C", "2i", 0.0436, 0.2827, 0.3023], ["C", "2i", 0.0539, 0.8606, 0.3492], ["C", "2i", 0.0969, 0.1745, 0.8851], ["C", "2i", 0.0834, 0.8882, 0.2295], ["C", "2i", 0.1705, 0.2319, 0.6451], ["C", "2i", 0.2332, 0.2621, 0.52], ["C", "2i", 0.3146, 0.2677, 0.8756], ["C", "2i", 0.3573, 0.2966, 0.7585], ["H", "2i", 0.0197, 0.4591, 0.2198], ["H", "2i", 0.0715, 0.1515, 0.9772], ["H", "2i", 0.1188, 0.7821, 0.7736], ["H", "2i", 0.1886, 0.7596, 0.5533], ["H", "2i", 0.2005, 0.5402, 0.6586], ["H", "2i", 0.1749, 0.4994, 0.3875], ["H", "2i", 0.2027, 0.9127, 0.4353], ["H", "2i", 0.2541, 0.2582, 0.2786], ["H", "2i", 0.4683, 0.631, 0.2456], ["O", "2i", 0.2734, 0.5982, 0.0173], ["O", "2i", 0.3365, 0.0122, 0.1176], ["O", "2i", 0.4416, 0.3279, 0.0994], ["O", "2i", 0.4816, 0.2987, 0.5113], ["O", "2i", 0.4916, 0.0324, 0.3225], ["N", "2i", 0.013, 0.2454, 0.4241], ["N", "2i", 0.3201, 0.9853, 0.2228], ["N", "2i", 0.5085, 0.3376, 0.995]], "relaxed_in": "r²SCAN+rVV10", "starting_structure": "a measured one from the Crystallography Open Database"}, "values": {"r²SCAN_gap_without_the_coupling_eV": 2.2, "r²SCAN_gap_with_the_coupling_eV": 2.2, "valence_top_at": "near k = (0.04, −0.46, 0.42)", "conduction_bottom_at": "zone-boundary point k = (0.5, 0, 0)", "valence_spin_splitting_meV": 0, "valence_spin_splitting_coefficient_α_eV_Å": 0, "conduction_spin_splitting_meV": 0, "conduction_spin_splitting_coefficient_α_eV_Å": 0}, "ground_state": {"method": "r²SCAN+rVV10", "program": "dft", "energy_above_hull_meV_per_atom": 439, "magnetic_order": "none"}, "notes_on_the_results": {"notes": ["Without the coupling, neither edge is a threefold level that lies clear of the other bands, so no split-off energy is given.", "The remaining notes are on the crystal's structure and ground state.", "Its volume ends 9% smaller than in the measured structure from which it began. The calculation leaves out thermal and zero-point expansion."]}, "run_times": {"this_property": ["r²SCAN single point, 2 runs (52 atoms): 9 s (20 k-points) and 43 s (90 k-points) on 16 vCPUs (Intel Xeon).", "r²SCAN single point with band energies, 2 runs (52 atoms, 20 k-points): 15 s (bands at 36 k-points) and 23 s (bands at 92 k-points) on 16 vCPUs (Intel Xeon).", "r²SCAN+SOC single point with band energies (52 atoms, 20 k-points, with a search for the band edges over many further k-points): 32 s on 16 vCPUs (Intel Xeon).", "Together these used 33 vCPU-minutes."]}}